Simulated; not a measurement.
{"formula": "CaY5Ru4", "space_group": "P4/mmm", "property": "electric field gradients and quadrupole couplings", "method": {"name": "r²SCAN", "program": "dft", "known_error": "In our tests on 74 crystals, 83 quadrupole couplings of various elements lay typically 10% from the measured ones, and within 25% four times in five, though small ones can be far off."}, "notes": ["The gradients are for atoms at rest. Vzz is the tensor's principal value of largest size. A coupling is the size of eQVzz/h, for the isotope's tabulated quadrupole moment Q (Stone, IAEA, INDC(NDS)-0833, 2021). A site's number counts its element's sites in the structure's order."], "structure": {"cell": {"a": 3.424, "c": 19.577}, "sites": [["Ca", "1a", 0, 0, 0], ["Y", "1d", 0.5, 0.5, 0.5], ["Y", "2h", 0.5, 0.5, 0.1591], ["Y", "2h", 0.5, 0.5, 0.3284], ["Ru", "2g", 0, 0, 0.2373], ["Ru", "2g", 0, 0, 0.4136]], "relaxed_in": "r²SCAN", "starting_structure": "a calculated one from the Alexandria database"}, "values": {"sites": {"Ca": {"Vzz_1e21_V_per_m2": -1.07, "asymmetry": 0.0, "Vzz_axis": "along c", "isotope": "43Ca", "quadrupole_coupling_size_MHz": 1.06, "highest_NQR_line_MHz": 0.227}, "Y1": {"Vzz_1e21_V_per_m2": 0.69, "asymmetry": 0.0}, "Y2": {"Vzz_1e21_V_per_m2": 2.7, "asymmetry": 0.0}, "Y3": {"Vzz_1e21_V_per_m2": -0.67, "asymmetry": 0.0}, "Ru1": {"Vzz_1e21_V_per_m2": 2.85, "asymmetry": 0.0, "isotope": "101Ru", "quadrupole_coupling_size_MHz": 31.7, "highest_NQR_line_MHz": 9.51}, "Ru2": {"Vzz_1e21_V_per_m2": 0.25, "asymmetry": 0.0, "isotope": "101Ru", "quadrupole_coupling_size_MHz": 2.75, "highest_NQR_line_MHz": 0.826}}}, "ground_state": {"method": "r²SCAN", "program": "dft", "energy_above_hull_meV_per_atom": 28, "magnetic_order": "none"}, "notes_on_the_results": {"notes": ["At Y1, Y2, Y3, Ru1 and Ru2, a coarser mesh of k-points may change the gradient by up to a quarter, or by 0.04 × 10²¹ V/m² where it is small."]}, "run_times": {"this_property": ["r²SCAN single point with electric field gradients (10 atoms, 1,734 k-points): 17 s on 16 vCPUs (AMD EPYC).", "r²SCAN single point with electric field gradients (10 atoms, 800 k-points): 45 s on 4 vCPUs (AMD EPYC).", "Together these used 7.5 vCPU-minutes."]}}